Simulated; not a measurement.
{"formula": "Ba2Ca2BiSbSe", "space_group": "I4mm", "property": "relaxed structure and formation energy", "method": {"name": "r²SCAN+rVV10", "program": "dft"}, "notes": ["A learned potential took the relaxation's first steps, and DFT finished it. No distortion of lower symmetry was looked for, except any that an order of spins or orbitals brings, so the crystal may be unstable against one.", "The values with spin–orbit coupling rest on a further run, with no atom moved. All the others leave it out.", "The hull is built from a list of measured and predicted phases of these elements, in the same method. Most of those were relaxed by a learned potential and then loosely by DFT, which in a few left the potential's cell as it was.", "Without spin–orbit coupling, which lowers free atoms of Tl, Pb, Bi and Po, the cohesive energy is too high.", "A label such as Ba1 counts that element's sites, in the structure's order.", "Our list of phases has no other structure of this formula, so none was compared.", "Its two gaps alone don't show whether spin–orbit coupling has inverted the bands.", "Without spin–orbit coupling, the gap in r²SCAN+rVV10 of a compound of Pb, Bi or Po can be far wider than the real one, as it is in PbTe and Bi₂Te₃.", "With spin–orbit coupling a gap in r²SCAN+rVV10 is usually too narrow, unless the bands are inverted, so it needn't be nearer the real one than the gap without."], "structure": {"cell": {"a": 5.356, "c": 18.148}, "sites": [["Ba", "2a", 0, 0, 0], ["Ba", "2a", 0, 0, 0.3531], ["Ca", "4b", 0, 0.5, 0.1739], ["Bi", "2a", 0, 0, 0.8029], ["Sb", "2a", 0, 0, 0.5504], ["Se", "2a", 0, 0, 0.1766]], "relaxed_in": "r²SCAN+rVV10", "before_relaxation": {"source": "a calculated one from the Open Quantum Materials Database", "space_group": "I4mm", "cell": {"a": 5.39, "c": 18.313}, "sites": [["Ba", "2a", 0, 0, 0], ["Ba", "2a", 0, 0, 0.3536], ["Ca", "4b", 0, 0.5, 0.174], ["Bi", "2a", 0, 0, 0.803], ["Sb", "2a", 0, 0, 0.5508], ["Se", "2a", 0, 0, 0.1769]]}}, "values": {"formation_energy_eV_per_atom": -1.492, "energy_above_hull_meV_per_atom": 55, "cohesive_energy_eV_per_atom": 3.91, "band_gap_eV": 0.75, "gap_is_direct": false, "least_direct_gap_eV": 0.8, "density_g_per_cm3": 4.88, "volume_Å3_per_atom": 37.18, "magnetic_order": "none", "formation_energy_with_spin_orbit_eV_per_atom": -1.483, "band_gap_with_spin_orbit_eV": 0.4, "least_direct_gap_with_spin_orbit_eV": 0.4, "dimensions_of_bonding": 3, "is_polar": true, "nearest_neighbours_Å": {"Ca–Se": 2.68, "Ba–Se": 3.2, "Ca–Sb": 3.49, "Ca–Bi": 3.56}, "neighbours": {"Ba1": "1 Se at 3.21 Å, 1 Bi at 3.58 Å and 4 Sb at 3.90 Å", "Ba2": "1 Se at 3.20 Å, 1 Sb at 3.58 Å and 4 Bi at 3.90 Å", "Ca": "2 Se at 2.68 Å (178° apart), 2 Sb at 3.49 Å and 2 Bi at 3.56 Å", "Bi": "4 Ca at 3.56 Å and 5 Ba (1 at 3.58 and 4 at 3.90 Å)", "Sb": "4 Ca at 3.49 Å and 5 Ba (1 at 3.58 and 4 at 3.90 Å)", "Se": "4 Ca at 2.68 Å and 2 Ba at 3.20 and 3.21 Å [SeCa₄Ba₂ octahedron]"}, "shortest_distances_of_other_pairs_Å": {"Ca–Ca": 3.79}, "lowest_mixture_of_other_formulas": [{"formula": "BaCa2Bi2", "space_group": "P-3m1", "share_of_atoms": 0.357, "formation_energy_eV_per_atom": -1.133, "structure_is_by_analogy": true}, {"formula": "BaCa2Sb2", "space_group": "P-3m1", "share_of_atoms": 0.357, "formation_energy_eV_per_atom": -1.281, "structure_is_by_analogy": true}, {"formula": "BaSe", "space_group": "Fm-3m", "share_of_atoms": 0.286, "formation_energy_eV_per_atom": -2.395, "structure_is_from": "the Materials Project"}], "energy_above_that_mixture_meV_per_atom": 55}, "notes_on_the_results": {"notes": ["The formation energy is relative to bcc Ba, fcc Ca, rhombohedral Bi, rhombohedral Sb and trigonal Se.", "No moments survive from a start with parallel spins.", "The band gap is indirect, from a point near k = (0.1, 0, 0) to the zone-boundary point k = (0, 0, 1). The least direct gap lies at the zone-boundary point k = (0, 0, 1). Here k is in the reciprocal axes of the conventional cell."], "on_the_method": {"known_error": "On compounds with a large volume per atom in our tests, it missed measured formation enthalpies by 0.06 eV per atom and volumes by 1.7% on average. Its competing phases and elements may have used any of our builds. Put on one zero, their energies agreed within 0.13 meV per atom in nine of ten, but about one magnetic run in fifty ended in another state."}}, "run_times": {"relaxation_and_ground_state": ["The learned potential PET-MAD, first guess at the structure, which DFT may not use (7 atoms): 9 s on 4 vCPUs (AMD EPYC).", "r²SCAN+rVV10 single point, 2 runs (7 atoms): 7 s (75 k-points) and 9 s (36 k-points, spin-polarised) on 4 vCPUs (AMD EPYC).", "r²SCAN+rVV10 relaxation (7 atoms, 64 k-points, 7 steps): 17 s on 4 vCPUs (AMD EPYC).", "r²SCAN+rVV10 relaxation (7 atoms, 147 k-points, 2 steps): 6 s on 16 vCPUs (AMD EPYC).", "r²SCAN+rVV10 single point with band energies, 2 runs (7 atoms, 100 k-points): 14 s (bands at 10 k-points) and 16 s (bands at 59 k-points) on 4 vCPUs (AMD EPYC).", "r²SCAN+rVV10+SOC single point with band energies, 2 runs (7 atoms, 75 k-points): 11 s (bands at 9 k-points) and 16 s (with a search for the band edges over many further k-points) on 16 vCPUs (AMD EPYC).", "Together these used 14 vCPU-minutes."]}}